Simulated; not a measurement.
{"material": "amorphous Hf₀.₈Ge₀.₂O₂ on Si", "family": "amorphous insulators on silicon, germanium and other cubic channels", "design": {"channel": "Si", "host": "Hf", "guest": "Ge", "share": 0.2, "nitrogen": 0}, "what": "one periodic stack of amorphous Hf₀.₈Ge₀.₂O₂ and Si(001), with two interfaces", "formula": "Hf32Ge8O96Si88", "method": "A stack is periodic, with two abrupt interfaces on Si(001), and has no native oxide, interlayer, hydrogen or fixed charge. The insulator has just enough extra anions to take the electrons of the faces' cut bonds. The insulator was melted and quenched between the faces by the learned potential PET-MAD, with every mass set to 25 u, under restraints that keep the channel whole, its back bonds free of anions, the anions apart and the film unpolarised. Then r²SCAN relaxed it for up to about eight steps at one k-point, with the channel's inner planes held, and lined up the two sides by the potentials at their atoms. The insulator's edges are medians over 6 cells of the glass alone, which PET-MAD quenched and r²SCAN relaxed. They are from PBE0 with 1/ε∞ of exact exchange, in one snapshot of PET-MAD's zero-point and 300 K vibrations. The channel's edges are HSE06's at r²SCAN's lattice, with the valence edge raised as spin–orbit coupling raises r²SCAN's. The code is our DFT code, but for the channel's lattice and spin–orbit shift and the glass's ε∞, which are VASP's.", "check_against_measurements": {"summary": "This method failed its check, against internal photoemission from one group on 12 channels and photoemission from seven groups on silicon. Between channels, a change in the insulator's conduction edge over the channel's valence edge was 0.68 eV off (root mean square), where 0.5 was allowed and predicting no change gives 0.70. A change of insulator was 0.69 eV off for electrons, against 0.64, and 0.87 for holes, against 0.92. Without silica, both were about twice as far off as predicting no change. Against internal photoemission, the conduction edges of insulators other than silica lay 0.5 eV too low on silicon, on average, and 0.5 eV too high on germanium. Barriers for holes were 0.7 eV too high on average, and Al₂O₃'s and HfO₂'s on silicon 0.9 to 2.3 eV too high. Nine of the alloy channels weren't compared, SiGe among them. The channel's gap, which the barrier for electrons subtracts, is unchecked, as are the density, the permittivity and the bonds.", "properties": {}}, "caveats": ["The potential feels no long-range field, and it sets where the ions near the interface end up, and so the interface's dipole. Melting eight pairs again in r²SCAN moved their mean barriers by up to 0.7 eV, and the standard errors leave that out.", "A stack has a gap if r²SCAN gives it over 0.3 eV at its one k-point. The others are averaged in, and the mean is unsound if they are the majority.", "By our own rule, a cell is partly crystallised if its cations' strongest Bragg peak is over half a perfect crystal's. Glassy ones have 0.15 to 0.4 of it, and some lie between.", "The hybrid's gaps of these glasses can miss those of real films by about 2 eV either way. Silica's is 9.9 eV against a measured 8.9 (Afanas'ev and Stesmans, 2000)."], "against_photoemission": "This very pair wasn't compared. In the check's HfO₂ on Si, the insulator's conduction edge over the channel's valence edge is 0.65 eV below the median of 3 series of measurements (whose values span 0.1 eV), and the barrier for holes is 1.12 eV above the median of 6 series of measurements (whose values span 0.6 eV). In the check's Hf₀.₉Si₀.₁O₂ on Si, the insulator's conduction edge over the channel's valence edge is 0.25 eV below one group's measured value, and the barrier for holes is 0.63 eV above one group's measured value. This design may miss by another amount.", "this_stack": {"electron_barrier_ev": 2.158, "hole_barrier_ev": 2.794, "r2scan_gap_at_one_k_point_ev": 0.097}, "mean_of_all_stacks": {"electron_barrier_ev": 1.753, "hole_barrier_ev": 3.199, "percent_with_a_gap": 60.0}, "partly_crystallised": false, "strongest_bragg_peak_of_the_cations": 0.356, "mean_atom_of_the_channel_faces": {"bonds_to_insulator_anions": 2.125, "bonds_to_insulator_cations": 0.0, "bonds_along_the_face": 0.0, "share_with_under_four_bonds": 0.0}, "largest_force_left_ev_angstrom": 0.111, "quench_ps": 14.1, "structure_from_learned_potential": {"lattice_angstrom": [[10.88, 0.0, 0.0], [0.0, 10.88, 0.0], [0.0, 0.0, 31.811]], "sites_fractional": [["Si", 0.0177, 0.0282, 0.4266], ["Si", 0.2333, 0.224, 0.4306], ["Si", 0.0747, 0.5199, 0.4479], ["Si", 0.2259, 0.7512, 0.4359], ["Si", 0.5357, 0.9991, 0.4287], ["Si", 0.7303, 0.2185, 0.4271], ["Si", 0.508, 0.5215, 0.4319], ["Si", 0.7161, 0.7259, 0.4263], ["Si", 0.1291, 0.3823, 0.3902], ["Si", 0.3796, 0.1142, 0.3893], ["Si", 0.1293, 0.8838, 0.3864], ["Si", 0.3671, 0.6326, 0.3897], ["Si", 0.6191, 0.3738, 0.3894], ["Si", 0.876, 0.1277, 0.3825], ["Si", 0.6283, 0.8684, 0.3791], ["Si", 0.8587, 0.6377, 0.3815], ["Si", 0.0032, 0.2589, 0.3436], ["Si", 0.254, 0.0014, 0.3426], ["Si", 0.0023, 0.7552, 0.3436], ["Si", 0.2518, 0.5022, 0.3443], ["Si", 0.4968, 0.2486, 0.3447], ["Si", 0.7542, 1.0, 0.3403], ["Si", 0.4926, 0.746, 0.3419], ["Si", 0.7457, 0.4947, 0.3434], ["Si", 0.125, 0.125, 0.2993], ["Si", 0.375, 0.375, 0.2993], ["Si", 0.125, 0.625, 0.2993], ["Si", 0.375, 0.875, 0.2993], ["Si", 0.625, 0.125, 0.2993], ["Si", 0.875, 0.375, 0.2993], ["Si", 0.625, 0.625, 0.2993], ["Si", 0.875, 0.875, 0.2993], ["Si", 0.0, 0.0, 0.2565], ["Si", 0.25, 0.25, 0.2565], ["Si", 0.0, 0.5, 0.2565], ["Si", 0.25, 0.75, 0.2565], ["Si", 0.5, 0.0, 0.2565], ["Si", 0.75, 0.25, 0.2565], ["Si", 0.5, 0.5, 0.2565], ["Si", 0.75, 0.75, 0.2565], ["Si", 0.125, 0.375, 0.2138], ["Si", 0.375, 0.125, 0.2138], ["Si", 0.125, 0.875, 0.2138], ["Si", 0.375, 0.625, 0.2138], ["Si", 0.625, 0.375, 0.2138], ["Si", 0.875, 0.125, 0.2138], ["Si", 0.625, 0.875, 0.2138], ["Si", 0.875, 0.625, 0.2138], ["Si", 0.0, 0.25, 0.171], ["Si", 0.25, 0.0, 0.171], ["Si", 0.0, 0.75, 0.171], ["Si", 0.25, 0.5, 0.171], ["Si", 0.5, 0.25, 0.171], ["Si", 0.75, 0.0, 0.171], ["Si", 0.5, 0.75, 0.171], ["Si", 0.75, 0.5, 0.171], ["Si", 0.125, 0.125, 0.1283], ["Si", 0.375, 0.375, 0.1283], ["Si", 0.125, 0.625, 0.1283], ["Si", 0.375, 0.875, 0.1283], ["Si", 0.625, 0.125, 0.1283], ["Si", 0.875, 0.375, 0.1283], ["Si", 0.625, 0.625, 0.1283], ["Si", 0.875, 0.875, 0.1283], ["Si", 0.01, 0.9896, 0.0851], ["Si", 0.2523, 0.2458, 0.0841], ["Si", 0.999, 0.495, 0.0839], ["Si", 0.2539, 0.7466, 0.0832], ["Si", 0.4943, 0.9991, 0.0855], ["Si", 0.7564, 0.2483, 0.0851], ["Si", 0.4999, 0.4951, 0.0859], ["Si", 0.7563, 0.743, 0.0859], ["Si", 0.1203, 0.363, 0.0414], ["Si", 0.3682, 0.1159, 0.0394], ["Si", 0.1372, 0.8738, 0.0384], ["Si", 0.373, 0.6073, 0.0407], ["Si", 0.622, 0.3689, 0.0434], ["Si", 0.8853, 0.1167, 0.0447], ["Si", 0.6188, 0.8621, 0.0481], ["Si", 0.8731, 0.6166, 0.0393], ["Si", 0.0195, 0.2179, 0.9964], ["Si", 0.2459, 0.0312, 0.9771], ["Si", 0.0277, 0.7182, 0.9988], ["Si", 0.2259, 0.497, 0.9963], ["Si", 0.5264, 0.2178, 0.0005], ["Si", 0.7324, 0.0041, 0.0108], ["Si", 0.5166, 0.7229, 0.0026], ["Si", 0.7151, 0.5125, 0.9982], ["O", 0.2741, 0.7961, 0.4811], ["O", 0.0079, 0.7312, 0.7575], ["Hf", 0.0522, 0.0982, 0.8605], ["Hf", 0.8363, 0.3535, 0.7147], ["O", 0.3816, 0.0084, 0.8655], ["O", 0.7165, 0.0259, 0.7565], ["O", 0.2929, 0.2682, 0.4758], ["O", 0.9372, 0.5036, 0.4654], ["Hf", 0.6199, 0.5784, 0.5584], ["O", 0.134, 0.917, 0.8489], ["O", 0.506, 0.5863, 0.6667], ["O", 0.5069, 0.2585, 0.9522], ["O", 0.6598, 0.5972, 0.8389], ["O", 0.4462, 0.7364, 0.7292], ["O", 0.2029, 0.9346, 0.5644], ["O", 0.9224, 0.8917, 0.5925], ["O", 0.7811, 0.2762, 0.7774], ["O", 0.1339, 0.1953, 0.6139], ["O", 0.2186, 0.1219, 0.7152], ["O", 0.8129, 0.3419, 0.5788], ["Hf", 0.3468, 0.0035, 0.8044], ["O", 0.1483, 0.2155, 0.8924], ["Hf", 0.3652, 0.7055, 0.6722], ["O", 0.5688, 0.9513, 0.9108], ["Hf", 0.2521, 0.3678, 0.8926], ["O", 0.9504, 0.0688, 0.8043], ["O", 0.9769, 0.1954, 0.7232], ["O", 0.0994, 0.6644, 0.4368], ["O", 0.4448, 0.7895, 0.9653], ["O", 0.1833, 0.4974, 0.482], ["O", 0.7596, 0.2068, 0.6815], ["O", 0.6309, 0.1095, 0.9991], ["Hf", 0.829, 0.0546, 0.7086], ["Hf", 0.7652, 0.1101, 0.8118], ["O", 0.0282, 0.7033, 0.8545], ["O", 0.1298, 0.6106, 0.9892], ["O", 0.2005, 0.9214, 0.943], ["O", 0.5525, 0.9038, 0.678], ["O", 0.0754, 0.9854, 0.6582], ["O", 0.9827, 0.7578, 0.9523], ["O", 0.1897, 0.1239, 0.8108], ["O", 0.517, 0.9121, 0.4685], ["O", 0.989, 0.7215, 0.6579], ["O", 0.394, 0.8013, 0.617], ["Hf", 0.0872, 0.8304, 0.6972], ["Hf", 0.9949, 0.3097, 0.5896], ["O", 0.1206, 0.1299, 0.4417], ["O", 0.8895, 0.2044, 0.8634], ["Ge", 0.4577, 0.2311, 0.8164], ["O", 0.473, 0.7475, 0.8707], ["O", 0.7409, 0.945, 0.8434], ["Ge", 0.3389, 0.0212, 0.696], ["O", 0.7528, 0.6883, 0.693], ["O", 0.9633, 0.3372, 0.657], ["Hf", 0.6919, 0.4255, 0.8077], ["Hf", 0.1127, 0.2306, 0.6752], ["O", 0.9379, 0.2691, 0.9578], ["Hf", 0.3887, 0.878, 0.9145], ["O", 0.6221, 0.6265, 0.9823], ["O", 0.4882, 0.6958, 0.5359], ["Hf", 0.5045, 0.951, 0.619], ["O", 0.1887, 0.6652, 0.7002], ["Hf", 0.0753, 0.0099, 0.5979], ["O", 0.7084, 0.3912, 0.8724], ["O", 0.8065, 0.9337, 0.6661], ["O", 0.6751, 0.8777, 0.6006], ["O", 0.0847, 0.4781, 0.604], ["Hf", 0.8115, 0.2844, 0.9124], ["Hf", 0.61, 0.844, 0.5201], ["O", 0.219, 0.6662, 0.5568], ["Hf", 0.634, 0.7895, 0.8346], ["O", 0.2542, 0.7396, 0.8983], ["O", 0.9546, 0.9696, 0.8989], ["Ge", 0.8961, 0.8469, 0.5005], ["O", 0.475, 0.9336, 0.5536], ["O", 0.7562, 0.9697, 0.5233], ["Hf", 0.8436, 0.6394, 0.7504], ["Hf", 0.8511, 0.3925, 0.506], ["O", 0.7309, 0.7569, 0.8953], ["Ge", 0.9899, 0.5427, 0.851], ["O", 0.133, 0.1307, 0.9792], ["O", 0.4278, 0.0121, 0.7422], ["O", 0.8974, 0.5252, 0.8957], ["O", 0.7192, 0.6262, 0.6159], ["O", 0.7549, 0.8085, 0.4658], ["O", 0.1846, 0.3847, 0.6905], ["Hf", 0.5128, 0.1342, 0.9038], ["O", 0.5247, 0.3715, 0.8003], ["O", 0.6133, 0.6261, 0.4425], ["Hf", 0.7237, 0.5697, 0.8988], ["O", 0.4456, 0.4719, 0.4759], ["O", 0.7053, 0.7591, 0.7748], ["Hf", 0.0943, 0.5295, 0.67], ["O", 0.3725, 0.0533, 0.9478], ["O", 0.6964, 0.4771, 0.5159], ["O", 0.0128, 0.3461, 0.5307], ["O", 0.9469, 0.511, 0.714], ["O", 0.9778, 0.9515, 0.7308], ["O", 0.273, 0.6864, 0.8123], ["Hf", 0.6813, 0.3043, 0.6193], ["Ge", 0.6603, 0.5776, 0.6655], ["Hf", 0.5631, 0.8619, 0.739], ["O", 0.7154, 0.4261, 0.6699], ["O", 0.9497, 0.9726, 0.4664], ["O", 0.255, 0.4285, 0.9522], ["O", 0.574, 0.4229, 0.5952], ["O", 0.709, 0.1364, 0.9165], ["O", 0.7874, 0.9327, 0.9709], ["Ge", 0.3092, 0.4139, 0.4984], ["O", 0.3095, 0.42, 0.5534], ["Ge", 0.23, 0.5326, 0.5843], ["O", 0.1981, 0.9181, 0.7682], ["Hf", 0.7596, 0.9428, 0.9098], ["O", 0.6287, 0.1137, 0.4392], ["Hf", 0.7801, 0.0218, 0.5806], ["Hf", 0.8231, 0.7821, 0.6323], ["Hf", 0.0848, 0.0766, 0.7614], ["O", 0.7268, 0.716, 0.541], ["O", 0.3702, 0.504, 0.8724], ["O", 0.739, 0.4501, 0.9519], ["O", 0.5042, 0.8874, 0.8022], ["Hf", 0.3236, 0.8101, 0.5442], ["O", 0.4018, 0.263, 0.8723], ["O", 0.8929, 0.5322, 0.8069], ["O", 0.2724, 0.5669, 0.6362], ["Hf", 0.0797, 0.8267, 0.9051], ["O", 0.27, 0.8765, 0.6872], ["O", 0.121, 0.4569, 0.858], ["O", 0.3908, 0.0773, 0.6487], ["Ge", 0.3424, 0.6527, 0.8607], ["O", 0.73, 0.4906, 0.7487], ["O", 0.6015, 0.1617, 0.8415], ["O", 0.6405, 0.1265, 0.6034], ["O", 0.934, 0.1268, 0.5805], ["Hf", 0.1241, 0.7813, 0.8038], ["O", 0.7985, 0.2597, 0.4697]]}, "structure_after_r2scan": {"lattice_angstrom": [[10.88, 0.0, 0.0], [0.0, 10.88, 0.0], [0.0, 0.0, 31.811]], "sites_fractional": [["Si", 0.0194, 0.0308, 0.4268], ["Si", 0.2324, 0.2286, 0.4305], ["Si", 0.0743, 0.524, 0.4452], ["Si", 0.2247, 0.7561, 0.4344], ["Si", 0.5327, 0.0058, 0.4252], ["Si", 0.7276, 0.2243, 0.4279], ["Si", 0.508, 0.5266, 0.4303], ["Si", 0.7169, 0.7304, 0.4246], ["Si", 0.1282, 0.3839, 0.3887], ["Si", 0.3779, 0.1209, 0.3878], ["Si", 0.1287, 0.8885, 0.3856], ["Si", 0.3653, 0.6366, 0.3896], ["Si", 0.6186, 0.3772, 0.3892], ["Si", 0.8753, 0.1317, 0.3843], ["Si", 0.6282, 0.8725, 0.3773], ["Si", 0.8619, 0.6396, 0.381], ["Si", 0.0025, 0.258, 0.3435], ["Si", 0.2546, 0.0036, 0.3419], ["Si", 0.0049, 0.7572, 0.3433], ["Si", 0.253, 0.5037, 0.344], ["Si", 0.4986, 0.2511, 0.3439], ["Si", 0.7574, 0.0032, 0.3405], ["Si", 0.4931, 0.7463, 0.3415], ["Si", 0.747, 0.4952, 0.3434], ["Si", 0.125, 0.125, 0.2993], ["Si", 0.375, 0.375, 0.2993], ["Si", 0.125, 0.625, 0.2993], ["Si", 0.375, 0.875, 0.2993], ["Si", 0.625, 0.125, 0.2993], ["Si", 0.875, 0.375, 0.2993], ["Si", 0.625, 0.625, 0.2993], ["Si", 0.875, 0.875, 0.2993], ["Si", 0.0, 0.0, 0.2565], ["Si", 0.25, 0.25, 0.2565], ["Si", 0.0, 0.5, 0.2565], ["Si", 0.25, 0.75, 0.2565], ["Si", 0.5, 0.0, 0.2565], ["Si", 0.75, 0.25, 0.2565], ["Si", 0.5, 0.5, 0.2565], ["Si", 0.75, 0.75, 0.2565], ["Si", 0.125, 0.375, 0.2138], ["Si", 0.375, 0.125, 0.2138], ["Si", 0.125, 0.875, 0.2138], ["Si", 0.375, 0.625, 0.2138], ["Si", 0.625, 0.375, 0.2138], ["Si", 0.875, 0.125, 0.2138], ["Si", 0.625, 0.875, 0.2138], ["Si", 0.875, 0.625, 0.2138], ["Si", 0.0, 0.25, 0.171], ["Si", 0.25, 0.0, 0.171], ["Si", 0.0, 0.75, 0.171], ["Si", 0.25, 0.5, 0.171], ["Si", 0.5, 0.25, 0.171], ["Si", 0.75, 0.0, 0.171], ["Si", 0.5, 0.75, 0.171], ["Si", 0.75, 0.5, 0.171], ["Si", 0.125, 0.125, 0.1283], ["Si", 0.375, 0.375, 0.1283], ["Si", 0.125, 0.625, 0.1283], ["Si", 0.375, 0.875, 0.1283], ["Si", 0.625, 0.125, 0.1283], ["Si", 0.875, 0.375, 0.1283], ["Si", 0.625, 0.625, 0.1283], ["Si", 0.875, 0.875, 0.1283], ["Si", 0.0041, 0.9983, 0.0856], ["Si", 0.2513, 0.2465, 0.0839], ["Si", 0.999, 0.4974, 0.084], ["Si", 0.2595, 0.7445, 0.084], ["Si", 0.4947, 0.9982, 0.085], ["Si", 0.7559, 0.2508, 0.0851], ["Si", 0.4994, 0.4973, 0.0854], ["Si", 0.7561, 0.7447, 0.086], ["Si", 0.1244, 0.3704, 0.0418], ["Si", 0.3675, 0.1164, 0.0388], ["Si", 0.1201, 0.8603, 0.0455], ["Si", 0.3779, 0.6136, 0.039], ["Si", 0.6246, 0.3739, 0.0429], ["Si", 0.885, 0.1249, 0.0432], ["Si", 0.6228, 0.8659, 0.0477], ["Si", 0.8741, 0.6209, 0.0392], ["Si", 0.0232, 0.2304, 0.9971], ["Si", 0.2585, 0.0582, 0.9744], ["Si", 0.0273, 0.7201, 0.9973], ["Si", 0.2297, 0.5046, 0.9968], ["Si", 0.5293, 0.2237, 0.0007], ["Si", 0.7333, 0.0094, 0.0106], ["Si", 0.522, 0.7321, 0.0014], ["Si", 0.7179, 0.5199, 0.9979], ["O", 0.2711, 0.8054, 0.4792], ["O", 0.0209, 0.7574, 0.7568], ["Hf", 0.0646, 0.1207, 0.8607], ["Hf", 0.8476, 0.3738, 0.7146], ["O", 0.3963, 0.026, 0.8632], ["O", 0.734, 0.054, 0.7586], ["O", 0.2946, 0.2762, 0.4748], ["O", 0.9359, 0.5063, 0.4617], ["Hf", 0.6253, 0.601, 0.5589], ["O", 0.1414, 0.9415, 0.8507], ["O", 0.5124, 0.6089, 0.6645], ["O", 0.5154, 0.2736, 0.9531], ["O", 0.671, 0.6204, 0.8391], ["O", 0.4534, 0.748, 0.7323], ["O", 0.202, 0.9533, 0.5627], ["O", 0.9209, 0.9191, 0.5959], ["O", 0.7947, 0.3009, 0.7789], ["O", 0.1389, 0.2142, 0.6125], ["O", 0.2332, 0.1484, 0.7134], ["O", 0.8188, 0.3609, 0.5773], ["Hf", 0.3671, 0.0276, 0.8022], ["O", 0.1606, 0.2368, 0.8932], ["Hf", 0.381, 0.7362, 0.6715], ["O", 0.579, 0.9741, 0.9106], ["Hf", 0.2614, 0.39, 0.8921], ["O", 0.967, 0.0972, 0.8042], ["O", 0.9925, 0.225, 0.7244], ["O", 0.0974, 0.6694, 0.4343], ["O", 0.4567, 0.8047, 0.9638], ["O", 0.1862, 0.5062, 0.4783], ["O", 0.7715, 0.2239, 0.6826], ["O", 0.6284, 0.1107, 0.9979], ["Hf", 0.8445, 0.0751, 0.7111], ["Hf", 0.7809, 0.1361, 0.8131], ["O", 0.0398, 0.7298, 0.8553], ["O", 0.1312, 0.6157, 0.9878], ["O", 0.213, 0.9334, 0.9486], ["O", 0.5289, 0.8861, 0.6737], ["O", 0.0743, 0.0095, 0.6578], ["O", 0.9901, 0.7721, 0.9517], ["O", 0.2062, 0.1492, 0.8115], ["O", 0.5071, 0.9187, 0.4646], ["O", 0.995, 0.7457, 0.6591], ["O", 0.389, 0.8229, 0.611], ["Hf", 0.0961, 0.8554, 0.6972], ["Hf", 0.0008, 0.329, 0.5883], ["O", 0.1226, 0.1325, 0.4422], ["O", 0.9019, 0.2254, 0.8643], ["Ge", 0.4727, 0.2559, 0.816], ["O", 0.4836, 0.7708, 0.869], ["O", 0.7541, 0.9684, 0.8436], ["Ge", 0.3516, 0.0464, 0.6946], ["O", 0.7548, 0.7036, 0.694], ["O", 0.9653, 0.3497, 0.6548], ["Hf", 0.7027, 0.45, 0.8075], ["Hf", 0.1191, 0.2552, 0.6741], ["O", 0.9451, 0.2858, 0.9584], ["Hf", 0.4023, 0.8989, 0.9137], ["O", 0.6262, 0.6344, 0.9808], ["O", 0.4902, 0.7114, 0.534], ["Hf", 0.5067, 0.9662, 0.6157], ["O", 0.2024, 0.6926, 0.6988], ["Hf", 0.0778, 0.0323, 0.5971], ["O", 0.7234, 0.4142, 0.8717], ["O", 0.7972, 0.9365, 0.6784], ["O", 0.6836, 0.9082, 0.6057], ["O", 0.0917, 0.4973, 0.6039], ["Hf", 0.8205, 0.3053, 0.9127], ["Hf", 0.6067, 0.8581, 0.515], ["O", 0.2189, 0.6827, 0.5535], ["Hf", 0.6482, 0.8128, 0.8334], ["O", 0.2652, 0.7649, 0.8976], ["O", 0.9663, 0.9931, 0.901], ["Ge", 0.8933, 0.8499, 0.5012], ["O", 0.483, 0.9518, 0.5509], ["O", 0.7546, 0.9814, 0.5207], ["Hf", 0.8587, 0.6596, 0.7497], ["Hf", 0.8509, 0.4046, 0.506], ["O", 0.7385, 0.7796, 0.8951], ["Ge", 0.9985, 0.5706, 0.8522], ["O", 0.1364, 0.1437, 0.979], ["O", 0.447, 0.0308, 0.7389], ["O", 0.9036, 0.5572, 0.8963], ["O", 0.7266, 0.6493, 0.6162], ["O", 0.7535, 0.8135, 0.4644], ["O", 0.1901, 0.4097, 0.6882], ["Hf", 0.5243, 0.1566, 0.9029], ["O", 0.5352, 0.3971, 0.7994], ["O", 0.614, 0.631, 0.4403], ["Hf", 0.7286, 0.5925, 0.8994], ["O", 0.4487, 0.4782, 0.4749], ["O", 0.7189, 0.7801, 0.7742], ["Hf", 0.1074, 0.5604, 0.669], ["O", 0.3772, 0.0795, 0.9429], ["O", 0.7066, 0.5046, 0.5163], ["O", 0.0171, 0.3695, 0.5295], ["O", 0.9582, 0.5321, 0.7122], ["O", 0.9984, 0.98, 0.7325], ["O", 0.2791, 0.7102, 0.8121], ["Hf", 0.6908, 0.3232, 0.6192], ["Ge", 0.6668, 0.5946, 0.6649], ["Hf", 0.5733, 0.8706, 0.7366], ["O", 0.7224, 0.4443, 0.6703], ["O", 0.9544, 0.9713, 0.4666], ["O", 0.2637, 0.4401, 0.9524], ["O", 0.5854, 0.4444, 0.596], ["O", 0.7197, 0.157, 0.917], ["O", 0.7926, 0.9411, 0.9707], ["Ge", 0.3099, 0.4237, 0.4969], ["O", 0.3102, 0.4371, 0.5518], ["Ge", 0.2344, 0.5526, 0.5828], ["O", 0.2154, 0.945, 0.77], ["Hf", 0.7708, 0.9637, 0.9099], ["O", 0.6265, 0.1173, 0.4383], ["Hf", 0.7834, 0.0426, 0.5766], ["Hf", 0.8236, 0.8071, 0.6357], ["Hf", 0.1033, 0.1075, 0.7619], ["O", 0.726, 0.743, 0.5424], ["O", 0.3775, 0.5288, 0.8725], ["O", 0.7488, 0.4632, 0.9514], ["O", 0.5202, 0.9081, 0.7995], ["Hf", 0.3227, 0.8273, 0.5432], ["O", 0.412, 0.2857, 0.8709], ["O", 0.9064, 0.5603, 0.8068], ["O", 0.2799, 0.5963, 0.6335], ["Hf", 0.0902, 0.8501, 0.9066], ["O", 0.2771, 0.9047, 0.6861], ["O", 0.1261, 0.4794, 0.8597], ["O", 0.4112, 0.0995, 0.6477], ["Ge", 0.3516, 0.6772, 0.8598], ["O", 0.7444, 0.5121, 0.7489], ["O", 0.6152, 0.1885, 0.8418], ["O", 0.6496, 0.1508, 0.6], ["O", 0.9393, 0.1465, 0.5761], ["Hf", 0.1336, 0.8095, 0.8042], ["O", 0.789, 0.2695, 0.4714]]}, "definitions": "The barrier for holes is the channel's valence edge less the insulator's, and that for electrons is the insulator's conduction edge less the channel's. By our own rule, the glass's valence edge passes over one filled level for every 20 anions, which in oxides usually puts it 0.2 to 0.7 eV under the highest, and with nitrogen can put it further. Its conduction edge passes over up to as many empty levels that are spread over fewer than ten atoms.", "run_times": ["r²SCAN and HSE06 on the channel's crystal in our DFT code (8 atoms): 26 s on 16 vCPUs (Intel Xeon).", "melt, quench and vibrations of the glass with PET-MAD, 6 runs (105 atoms): 1,122 to 1,193 s each on 4 vCPUs (Intel Xeon).", "r²SCAN relaxation of the glass in our DFT code, 6 runs (105 atoms): 299 to 1,637 s each on 16 vCPUs (Intel Xeon).", "levels of the glass in our DFT code, once with HSE06 and twice with dielectric-dependent PBE0, 6 runs (105 atoms): 559 to 3,301 s each on 16 vCPUs (Intel Xeon).", "melt and quench of the insulator on the channel with PET-MAD, 10 runs (224 atoms): 444 to 1,572 s each on 16 vCPUs (AMD EPYC, Intel Xeon).", "r²SCAN relaxation of the stack in our DFT code, 10 runs (224 atoms): 157 to 998 s each on 16 vCPUs (AMD EPYC, Intel Xeon)."]}